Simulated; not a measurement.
{"material": "amorphous SiO₂/largely crystalline HfO₂ with an oxide layer of 75% Sn and 25% Sr", "family": "dipole layers between amorphous silica and largely crystalline hafnia", "design": {"dopant": "Sr", "codopant": "Sn", "share": 75}, "added_cations_1e14_per_cm2": {"Sn": 5.44, "Sr": 1.81}, "method": "Learned potentials made this structure. NEP89 quenched the two films, and PET-MAD relaxed them, and then, with every mass set to 25 u, melted the middle of the stack at 5000 K, held it at 3200 K for 4.5 ps, cooled it to 1400 K in 9 ps and then to 100 K, and relaxed it. r²SCAN at 500 eV (PAW, Γ point, dipole correction) then relaxed it for up to 12 steps, towards 0.12 eV/Å. Atoms tagged 0 stayed where the potentials put them, and those tagged 2 moved as one body. The undoped stacks' and crystalline oxides' values were calculated beforehand in the DFT code, with the same PAW files. A threshold shift is the vacuum step of a blank, which is the same stack with a layer of HfO₂, less this stack's.", "check_against_measurements": "This method missed its check: for six elements, differences between mean shifts were 0.32 V off, where 0.25 was allowed and predicting no change gives 0.44. That supports a large change's direction, and not its size. The other quantities are unchecked. No measured shift was compared for Sn. Measured with Sr alone, in other stacks: the most negative of five caps of unknown dose (Kirsch et al., Applied Physics Letters, 2008), whose shifts were 0.25 to 0.6 V in size (Sivasubramani et al., VLSI Symposium 2007).", "limits": "There is no silicon channel, gate metal or fixed charge, and the layer was put at the interface by hand. The potentials have no explicit long-range electrostatics. PET-MAD's energies favour large dipoles more than r²SCAN's do, so it probably exaggerates differences between layers. The slab's free faces can set its gap. The melt's height is fixed by an assumed volume for each oxide, which the added thickness mostly repeats.", "note": "This is one small glass. Its step scatters from glass to glass by 0.6 to 1.2 V, depending on the layer, so only the mean of many is a prediction. A state's shares are as the DFT code divides it among the atoms, and another division would give other shares.", "zero_of_the_shifts": "The blank only adds HfO₂ to HfO₂, which should shift nothing, yet its vacuum step lies 0.26 ± 0.05 V from that of the stack with no layer, for an unknown cause. So the zero of these shifts is unsure by about that much, and those from the blank were mostly more negative than the measured ones.", "threshold_shift_of_all_cells_V": {"mean": -0.288, "standard_error": 0.073, "cells": 123, "mean_from_the_stack_with_no_layer": -0.022}, "r2SCAN": {"vacuum_step_hafnia_less_silica_eV": -2.019, "slab_gap_eV": 2.505, "highest_filled_state_shares": {"Si": 0.0, "O": 0.95, "Hf": 0.01, "Sn": 0.02, "Sr": 0.02}, "lowest_empty_state_shares": {"Si": 0.01, "O": 0.57, "Hf": 0.08, "Sn": 0.34, "Sr": 0.01}, "threshold_shift_V": 0.102, "largest_force_left_eV_per_angstrom": 0.079, "dopants": {"Sn": {"effective_coordination_number": 4.8, "oxygen_bond_angstrom": 2.019, "share_of_its_oxygens_on_Si": 0.26, "share_of_its_oxygens_on_Hf": 0.67}, "Sr": {"effective_coordination_number": 4.58, "oxygen_bond_angstrom": 2.569, "share_of_its_oxygens_on_Si": 0.62, "share_of_its_oxygens_on_Hf": 0.31}}, "Si_O_Si_bridges": 43, "oxygens_on_one_Si": 10, "O_O_bonds": 0}, "structure_from_the_learned_potentials": {"cell_angstrom": [10.5, 10.5, 29.0], "elements": "Si Si O O Si O Si O O O O O Si O O O Si O O O O Si O O Si O O O O O Si O O O O O O Si O O Si O O O Si O O O O O O Si O Si O O O Si O Si Si O Si Si Si Si Si O Si O Si O O O O Hf O Hf O O Hf O O Hf Hf Hf O Hf Hf O Hf O O O O O O O O Hf Hf O O O Hf Hf O Hf O O O O O Hf O O Hf Hf O O O Hf O O O O O Hf O O O Hf Hf O O O O Hf Hf Hf O O O O Sn O O Sr Sn Sr Sn Sn O O Sn O O O O O O O O Sn O O", "tags": "1110110010101001010011110011100110001110111001110010000001111010000001102221222211111211211112222121222122122211211222111121112111222122112121211111111111111111111111", "positions_angstrom": [[6.977, 7.485, 12.52], [9.018, 4.912, 9.976], [9.417, 7.888, 9.867], [8.092, 8.083, 7.684], [0.264, 3.043, 8.918], [4.588, 1.951, 18.251], [3.524, 4.917, 7.71], [3.116, 3.634, 6.765], [2.453, 8.324, 9.882], [4.098, 6.416, 5.218], [3.735, 2.002, 11.772], [0.769, 2.7, 5.789], [9.639, 8.368, 11.391], [2.774, 8.664, 6.188], [2.64, 6.227, 7.351], [7.812, 1.226, 9.445], [5.498, 5.743, 5.85], [0.081, 4.565, 9.399], [1.29, 6.825, 5.262], [4.812, 10.078, 5.782], [4.276, 9.973, 10.772], [2.835, 4.755, 10.839], [8.213, 3.018, 15.026], [1.876, 0.3, 10.145], [6.309, 0.128, 5.976], [5.06, 5.32, 7.357], [0.629, 7.986, 11.926], [3.232, 7.988, 12.392], [3.34, 4.56, 9.298], [6.863, 2.955, 7.419], [2.055, 2.389, 6.745], [5.349, 1.942, 9.507], [1.938, 6.073, 11.019], [10.346, 6.828, 7.603], [1.585, 2.335, 8.303], [8.13, 5.674, 8.697], [0.562, 1.187, 12.906], [5.188, 9.834, 12.115], [5.959, 0.799, 12.03], [6.619, 6.899, 5.794], [9.508, 0.646, 12.776], [10.306, 2.03, 10.127], [1.744, 3.656, 11.356], [3.594, 10.123, 8.217], [2.75, 7.057, 5.957], [8.162, 3.562, 10.095], [4.068, 4.957, 11.871], [6.227, 8.659, 11.727], [6.418, 1.572, 5.217], [9.166, 7.465, 5.362], [8.625, 1.812, 12.046], [3.431, 10.082, 6.611], [10.021, 4.987, 5.852], [7.791, 7.989, 6.077], [2.642, 0.963, 6.247], [6.151, 4.342, 5.243], [6.517, 0.387, 7.561], [2.109, 7.641, 11.314], [9.493, 9.96, 11.644], [3.077, 9.814, 9.721], [5.235, 1.986, 11.151], [9.66, 3.036, 7.772], [8.665, 2.099, 10.478], [9.029, 7.041, 8.524], [10.364, 6.546, 5.992], [6.956, 3.012, 5.786], [6.589, 1.735, 8.447], [8.534, 3.008, 5.39], [9.867, 3.431, 6.197], [6.008, 3.343, 11.595], [5.608, 4.731, 12.32], [7.341, 9.453, 5.524], [5.948, 7.299, 23.777], [8.34, 9.048, 21.77], [3.14, 0.298, 23.724], [7.21, 4.67, 15.328], [5.619, 2.049, 21.966], [9.757, 0.295, 22.255], [5.947, 0.299, 23.777], [3.09, 9.05, 21.767], [0.22, 3.924, 17.846], [9.569, 3.82, 20.118], [10.369, 0.712, 16.503], [2.988, 1.792, 19.574], [8.569, 1.346, 15.969], [7.091, 9.048, 23.354], [1.688, 7.446, 20.195], [8.538, 2.058, 19.629], [4.506, 7.299, 22.25], [3.96, 5.463, 17.875], [2.928, 9.0, 19.496], [3.645, 3.63, 15.434], [6.24, 3.764, 16.759], [5.619, 5.548, 21.965], [3.09, 2.05, 21.768], [0.698, 0.295, 23.78], [3.09, 5.552, 21.768], [4.601, 9.763, 13.64], [8.388, 3.8, 23.729], [8.137, 5.331, 19.666], [1.843, 5.546, 23.355], [5.947, 3.8, 23.779], [0.368, 9.047, 21.967], [2.178, 6.534, 14.461], [7.093, 5.548, 23.355], [1.843, 2.046, 23.355], [7.038, 3.481, 19.629], [7.092, 2.048, 23.355], [0.698, 3.797, 23.783], [3.138, 3.798, 23.723], [6.328, 5.798, 18.943], [4.28, 7.299, 19.927], [8.34, 2.05, 21.771], [5.395, 7.249, 17.742], [8.831, 0.354, 14.199], [3.14, 7.299, 23.726], [9.755, 7.296, 22.255], [4.507, 3.8, 22.251], [4.363, 0.126, 20.104], [1.246, 5.41, 18.847], [6.968, 6.642, 16.525], [2.97, 5.747, 19.725], [0.368, 5.546, 21.968], [6.746, 0.635, 16.606], [4.28, 7.104, 15.911], [9.176, 7.256, 20.151], [0.367, 2.047, 21.97], [5.656, 0.097, 18.262], [4.069, 3.894, 20.076], [1.744, 8.161, 17.784], [0.699, 7.296, 23.78], [1.844, 9.045, 23.354], [9.756, 3.796, 22.256], [1.605, 2.867, 18.751], [8.389, 7.299, 23.73], [8.389, 0.297, 23.728], [7.19, 0.519, 19.459], [8.395, 9.241, 19.602], [4.507, 0.3, 22.252], [0.718, 9.475, 16.517], [5.618, 9.049, 21.964], [9.584, 0.342, 20.156], [8.34, 5.551, 21.77], [9.957, 8.4, 15.43], [1.778, 1.697, 11.466], [5.857, 4.459, 13.9], [2.236, 9.55, 15.289], [0.21, 5.494, 13.232], [2.942, 5.336, 15.879], [5.01, 1.978, 14.814], [3.366, 8.219, 14.399], [8.253, 7.556, 15.302], [6.683, 7.682, 14.103], [6.754, 8.68, 18.525], [0.237, 7.159, 18.749], [9.081, 2.577, 17.75], [6.47, 6.053, 11.946], [1.054, 4.631, 16.252], [8.582, 7.727, 12.446], [9.359, 5.637, 18.094], [9.704, 8.822, 18.145], [4.331, 9.086, 17.904], [1.972, 0.173, 19.072], [5.393, 3.896, 18.489], [9.292, 5.538, 11.374], [8.801, 5.754, 14.72]]}, "structure_after_r2SCAN": {"cell_angstrom": [10.5, 10.5, 29.0], "elements": "Si Si O O Si O Si O O O O O Si O O O Si O O O O Si O O Si O O O O O Si O O O O O O Si O O Si O O O Si O O O O O O Si O Si O O O Si O Si Si O Si Si Si Si Si O Si O Si O O O O Hf O Hf O O Hf O O Hf Hf Hf O Hf Hf O Hf O O O O O O O O Hf Hf O O O Hf Hf O Hf O O O O O Hf O O Hf Hf O O O Hf O O O O O Hf O O O Hf Hf O O O O Hf Hf Hf O O O O Sn O O Sr Sn Sr Sn Sn O O Sn O O O O O O O O Sn O O", "tags": "1110110010101001010011110011100110001110111001110010000001111010000001102221222211111211211112222121222122122211211222111121112111222122112121211111111111111111111111", "positions_angstrom": [[6.936, 7.419, 12.359], [9.031, 4.922, 9.963], [9.441, 7.879, 9.839], [8.092, 8.083, 7.684], [0.263, 3.036, 8.913], [4.538, 1.596, 17.947], [3.524, 4.917, 7.71], [3.116, 3.634, 6.765], [2.424, 8.266, 9.827], [4.098, 6.416, 5.218], [3.72, 1.917, 11.756], [0.769, 2.7, 5.789], [9.661, 8.312, 11.364], [2.774, 8.664, 6.188], [2.64, 6.227, 7.351], [7.796, 1.247, 9.455], [5.498, 5.743, 5.85], [0.087, 4.554, 9.401], [1.29, 6.825, 5.262], [4.812, 10.078, 5.782], [4.223, 9.939, 10.738], [2.834, 4.705, 10.809], [8.293, 2.764, 14.842], [1.827, 0.239, 10.117], [6.309, 0.128, 5.976], [5.06, 5.32, 7.357], [0.643, 7.936, 11.911], [3.272, 7.871, 12.287], [3.352, 4.526, 9.282], [6.863, 2.955, 7.419], [2.055, 2.389, 6.745], [5.302, 1.884, 9.455], [1.908, 6.0, 10.978], [10.346, 6.828, 7.603], [1.585, 2.335, 8.303], [8.13, 5.674, 8.697], [0.565, 1.12, 12.885], [5.177, 9.754, 12.031], [5.937, 0.732, 11.982], [6.619, 6.899, 5.794], [9.529, 0.543, 12.682], [10.306, 2.02, 10.121], [1.749, 3.589, 11.314], [3.594, 10.123, 8.217], [2.75, 7.057, 5.957], [8.192, 3.574, 10.157], [4.059, 4.909, 11.843], [6.196, 8.594, 11.562], [6.418, 1.572, 5.217], [9.166, 7.465, 5.362], [8.633, 1.747, 12.037], [3.431, 10.082, 6.611], [10.021, 4.987, 5.852], [7.791, 7.989, 6.077], [2.642, 0.963, 6.247], [6.151, 4.342, 5.243], [6.517, 0.387, 7.561], [2.092, 7.567, 11.254], [9.555, 9.92, 11.507], [3.032, 9.762, 9.684], [5.204, 1.91, 11.092], [9.66, 3.036, 7.772], [8.672, 2.092, 10.483], [9.029, 7.041, 8.524], [10.364, 6.546, 5.992], [6.956, 3.012, 5.786], [6.589, 1.735, 8.447], [8.534, 3.008, 5.39], [9.867, 3.431, 6.197], [5.979, 3.271, 11.496], [5.621, 4.674, 12.204], [7.341, 9.453, 5.524], [5.911, 6.924, 23.475], [8.303, 8.672, 21.468], [3.103, -0.077, 23.422], [7.297, 4.412, 15.159], [5.582, 1.673, 21.664], [9.72, -0.081, 21.953], [5.91, -0.076, 23.475], [3.054, 8.674, 21.465], [0.217, 3.568, 17.516], [9.53, 3.453, 19.837], [10.312, 0.406, 16.346], [2.95, 1.427, 19.281], [8.527, 1.064, 15.776], [7.055, 8.672, 23.052], [1.651, 7.076, 19.885], [8.499, 1.69, 19.348], [4.469, 6.923, 21.948], [3.906, 5.091, 17.574], [2.886, 8.635, 19.196], [3.529, 3.363, 14.927], [6.148, 3.452, 16.458], [5.582, 5.172, 21.663], [3.053, 1.674, 21.466], [0.661, -0.08, 23.478], [3.053, 5.176, 21.466], [4.621, 9.643, 13.562], [8.351, 3.424, 23.427], [8.119, 4.954, 19.365], [1.806, 5.17, 23.053], [5.91, 3.424, 23.477], [0.331, 8.672, 21.665], [2.156, 6.375, 14.322], [7.056, 5.172, 23.053], [1.806, 1.671, 23.053], [6.998, 3.109, 19.34], [7.055, 1.672, 23.053], [0.661, 3.421, 23.481], [3.102, 3.423, 23.421], [6.294, 5.419, 18.666], [4.234, 6.924, 19.634], [8.303, 1.674, 21.469], [5.398, 6.91, 17.477], [8.816, 0.094, 14.037], [3.103, 6.923, 23.424], [9.719, 6.921, 21.953], [4.47, 3.424, 21.949], [4.331, -0.228, 19.813], [1.18, 5.04, 18.573], [7.022, 6.381, 16.311], [2.925, 5.374, 19.425], [0.331, 5.171, 21.666], [6.714, 0.325, 16.373], [4.322, 6.812, 15.672], [9.153, 6.877, 19.845], [0.33, 1.671, 21.668], [5.619, -0.254, 17.996], [4.039, 3.524, 19.79], [1.7, 7.81, 17.493], [0.663, 6.921, 23.478], [1.808, 8.67, 23.052], [9.719, 3.42, 21.954], [1.619, 2.532, 18.429], [8.352, 6.923, 23.428], [8.352, -0.078, 23.426], [7.158, 0.156, 19.194], [8.36, 8.881, 19.317], [4.47, -0.076, 21.95], [0.676, 9.185, 16.269], [5.581, 8.674, 21.662], [9.554, -0.03, 19.851], [8.303, 5.175, 21.468], [9.958, 8.15, 15.122], [1.768, 1.634, 11.436], [5.929, 4.42, 13.768], [2.246, 9.361, 15.116], [0.288, 5.217, 13.122], [2.95, 5.045, 15.578], [4.98, 1.685, 14.57], [3.399, 8.027, 14.275], [8.236, 7.338, 15.024], [6.604, 7.575, 13.941], [6.702, 8.345, 18.278], [0.195, 6.793, 18.429], [9.035, 2.281, 17.501], [6.464, 5.989, 11.754], [1.046, 4.321, 15.946], [8.531, 7.749, 12.392], [9.315, 5.247, 17.77], [9.645, 8.449, 17.842], [4.294, 8.739, 17.626], [1.916, -0.189, 18.834], [5.357, 3.536, 18.211], [9.31, 5.615, 11.332], [8.808, 5.548, 14.478]]}, "run_times": ["melt and quench of 2 cells with the learned potential PET-MAD, 64 runs (166 atoms): 2,169 to 5,450 s each on 4 vCPUs (AMD EPYC, Intel Xeon).", "r²SCAN relaxation, 127 runs (166 atoms): 110 to 1,096 s each on 16 vCPUs (AMD EPYC, Intel Xeon).", "HSE06 single point, 4 runs (166 atoms): 696 to 1,161 s each on 16 vCPUs (Intel Xeon)."]}